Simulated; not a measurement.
{"formula": "CsYSnBr6", "space_group": "P312", "property": "Bader charges", "method": {"name": "r²SCAN+rVV10, with Bader's analysis of the density", "program": "our DFT code", "known_error": "In our tests on over 100 crystals, our DFT code's and VASP's mean charges of an element differed by 0.01 e in the median, and by about 0.3 e at most, in perchlorates, where our DFT code's match a calculation with all the electrons."}, "notes": ["A Bader charge is not an oxidation state: in a salt it's usually smaller, and in an alloy it also counts how the atoms share the space.", "Our own script averages the atoms' charges, and gives any maximum of the density on a bond between two like atoms of a non-metal or metalloid to those atoms.", "The values leave out spin–orbit coupling.", "The remaining notes are on the crystal's structure and ground state.", "The gap of a halide in r²SCAN+rVV10 is typically 25 to 35% too narrow, by our tests.", "With spin–orbit coupling a gap in r²SCAN+rVV10 is usually too narrow, so it needn't be nearer the real one than the gap without."], "values": {"mean_charges_e": {"Cs": 0.87, "Y": 2.09, "Sn": 1.22, "Br": -0.7}, "mean_basin_volumes_Å3": {"Cs": 40.6, "Y": 14.9, "Sn": 23.6, "Br": 43.4}}, "structure": {"cell": {"a": 7.557, "c": 7.457}, "sites": [["Cs", "1a", 0, 0, 0], ["Y", "1d", "1/3", "2/3", 0.5], ["Sn", "1f", "2/3", "1/3", 0.5], ["Br", "6l", 0.0166, 0.3896, 0.2779]], "relaxed_in": "r²SCAN+rVV10", "starting_structure": "a calculated one from the Alexandria database"}, "ground_state": {"method": "r²SCAN+rVV10", "program": "our DFT code", "energy_above_hull_meV_per_atom": 49, "magnetic_order": "none"}, "notes_on_the_results": {"notes": ["The basins leave out 8% of the cell, where the density is under 0.001 electrons per bohr³."]}, "run_times": {"this_property": ["Our DFT code, r²SCAN+rVV10 single point with Bader charges (9 atoms, 5×5×5 k-mesh): 33 s on 4 vCPUs (Intel Xeon)."]}}